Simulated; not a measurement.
{"material": "amorphous SiO₂/largely crystalline HfO₂ with an oxide layer of 75% Al and 25% Ag", "family": "dipole layers between amorphous silica and largely crystalline hafnia", "design": {"dopant": "Al", "codopant": "Ag", "share": 25}, "added_cations_1e14_per_cm2": {"Ag": 1.81, "Al": 5.44}, "method": "Learned potentials made this structure. NEP89 quenched the two films, and PET-MAD relaxed them, and then, with every mass set to 25 u, melted the middle of the stack at 5000 K, held it at 3200 K for 4.5 ps, cooled it to 1400 K in 9 ps and then to 100 K, and relaxed it. r²SCAN at 500 eV (PAW, Γ point, dipole correction) then relaxed it for up to 12 steps, towards 0.12 eV/Å. Atoms tagged 0 stayed where the potentials put them, and those tagged 2 moved as one body. The undoped stacks' and crystalline oxides' values were calculated beforehand in the DFT code, with the same PAW files. A threshold shift is the vacuum step of a blank, which is the same stack with a layer of HfO₂, less this stack's.", "check_against_measurements": "This method missed its check: for six elements, differences between mean shifts were 0.32 V off, where 0.25 was allowed and predicting no change gives 0.44. That supports a large change's direction, and not its size. The other quantities are unchecked. No measured shift was compared for Ag. Measured with Al alone, in other stacks: +40 mV for each 10¹⁴/cm² (Suarez-Segovia et al., IEEE Electron Device Letters), and +0.12 V for 0.56 nm of its oxide (Zheng et al., IEEE Transactions on Electron Devices, 2022).", "limits": "There is no silicon channel, gate metal or fixed charge, and the layer was put at the interface by hand. The potentials have no explicit long-range electrostatics. PET-MAD's energies favour large dipoles more than r²SCAN's do, so it probably exaggerates differences between layers. The slab's free faces can set its gap. The melt's height is fixed by an assumed volume for each oxide, which the added thickness mostly repeats.", "note": "This is one small glass. Its step scatters from glass to glass by 0.6 to 1.2 V, depending on the layer, so only the mean of many is a prediction. A state's shares are as the DFT code divides it among the atoms, and another division would give other shares.", "zero_of_the_shifts": "The blank only adds HfO₂ to HfO₂, which should shift nothing, yet its vacuum step lies 0.26 ± 0.05 V from that of the stack with no layer, for an unknown cause. So the zero of these shifts is unsure by about that much, and those from the blank were mostly more negative than the measured ones.", "threshold_shift_of_all_cells_V": {"mean": -0.353, "standard_error": 0.078, "cells": 125, "mean_from_the_stack_with_no_layer": -0.095}, "r2SCAN": {"vacuum_step_hafnia_less_silica_eV": -0.582, "slab_gap_eV": 3.436, "highest_filled_state_shares": {"O": 0.38, "Si": 0.0, "Hf": 0.03, "Al": 0.0, "Ag": 0.58}, "lowest_empty_state_shares": {"O": 0.48, "Si": 0.04, "Hf": 0.08, "Al": 0.02, "Ag": 0.37}, "threshold_shift_V": -1.058, "largest_force_left_eV_per_angstrom": 0.092, "dopants": {"Ag": {"effective_coordination_number": 2.28, "oxygen_bond_angstrom": 2.239, "share_of_its_oxygens_on_Si": 0.25, "share_of_its_oxygens_on_Hf": 1.0}, "Al": {"effective_coordination_number": 4.26, "oxygen_bond_angstrom": 1.78, "share_of_its_oxygens_on_Si": 0.21, "share_of_its_oxygens_on_Hf": 0.79}}, "Si_O_Si_bridges": 43, "oxygens_on_one_Si": 9, "O_O_bonds": 0}, "HSE06_on_that_structure": {"vacuum_step_hafnia_less_silica_eV": -0.665, "slab_gap_eV": 4.575}, "structure_from_the_learned_potentials": {"cell_angstrom": [10.5, 10.5, 28.0], "elements": "O O Si O Si O Si O O O O Si O Si O O Si O O O O O O Si O O O O Si O O O Si Si Si O O Si O O Si O Si O O Si Si O O Si O Si Si O Si Si O O O O O O O O O O O Si O O Si Si O O Hf Hf O O O Hf Hf O O O O Hf Hf O Hf O Hf Hf O O O O O O O Hf Hf O O O O O O O O O Hf Hf O O O Hf Hf O O Hf O Hf O O O O Hf O Hf Hf O Hf Hf O O O O O Hf O Hf O O O Al Al Al O Al Al O Ag O O O Ag O O Al O O O", "tags": "000011001110110101010000001100001000010110110011101011110100011001001010111221221112122122212111212211112111122112121222212221112221122212121221111111111111111111", "positions_angstrom": [[2.664, 7.051, 7.31], [5.564, 3.476, 7.782], [6.219, 0.589, 6.812], [2.446, 10.055, 8.722], [4.172, 7.147, 13.354], [6.103, 0.105, 12.859], [6.163, 3.412, 6.281], [1.375, 8.033, 5.278], [6.332, 1.091, 10.477], [6.706, 6.701, 9.918], [10.457, 7.792, 11.995], [8.824, 4.387, 7.099], [0.61, 5.43, 10.942], [5.984, 2.838, 10.999], [7.292, 1.156, 7.924], [10.267, 3.091, 12.026], [5.41, 6.345, 5.788], [4.107, 7.145, 9.626], [6.736, 7.254, 5.478], [0.061, 9.839, 9.921], [0.376, 8.959, 7.529], [8.032, 5.595, 7.779], [9.531, 3.603, 8.34], [0.558, 3.048, 8.362], [3.46, 4.846, 8.36], [6.916, 9.828, 6.077], [7.21, 3.215, 9.956], [6.128, 2.94, 12.565], [0.179, 8.973, 5.931], [4.008, 6.889, 5.094], [3.392, 2.081, 8.382], [5.607, 4.732, 5.464], [0.994, 3.889, 11.3], [7.649, 8.38, 6.269], [3.836, 6.4, 8.237], [9.908, 4.815, 5.959], [5.872, 1.86, 5.815], [9.465, 0.012, 10.842], [5.21, 6.528, 7.386], [1.308, 7.684, 9.687], [10.362, 1.82, 13.055], [7.77, 8.082, 7.88], [5.384, 7.358, 10.605], [9.295, 6.904, 9.74], [9.162, 8.438, 5.632], [3.307, 0.58, 7.759], [7.95, 6.807, 8.868], [10.143, 0.401, 12.238], [5.165, 8.088, 14.164], [0.934, 4.253, 5.853], [1.287, 1.684, 13.749], [4.21, 3.451, 8.646], [7.577, 1.732, 9.399], [2.256, 3.831, 12.283], [1.116, 9.122, 8.945], [6.517, 10.132, 11.409], [0.987, 2.714, 5.232], [4.65, 3.334, 10.237], [1.383, 4.032, 7.383], [1.86, 5.415, 5.22], [4.829, 0.07, 7.508], [1.172, 3.113, 9.845], [8.994, 1.3, 9.963], [2.594, 0.757, 6.304], [7.766, 3.491, 6.3], [7.193, 4.746, 18.077], [0.278, 0.039, 5.424], [2.464, 6.873, 5.69], [5.598, 8.966, 10.798], [0.528, 1.597, 7.613], [0.164, 6.949, 10.625], [1.073, 1.298, 6.083], [7.173, 2.15, 18.278], [9.488, 0.449, 16.757], [8.933, 5.268, 18.802], [2.514, 8.701, 22.486], [1.044, 8.704, 21.092], [1.615, 1.708, 17.24], [9.015, 8.712, 20.885], [2.516, 1.699, 22.485], [9.091, 8.764, 18.767], [10.322, 10.494, 19.224], [7.042, 6.118, 15.568], [1.369, 10.452, 22.906], [4.928, 10.429, 19.069], [2.516, 5.197, 22.483], [10.432, 3.45, 21.37], [2.37, 3.584, 18.655], [7.769, 5.202, 22.47], [3.814, 6.95, 22.855], [5.178, 6.951, 21.38], [3.311, 1.664, 18.608], [3.812, 10.45, 22.861], [7.048, 1.577, 15.727], [0.194, 8.399, 17.424], [2.177, 5.675, 17.038], [9.015, 1.701, 20.888], [4.028, 2.481, 14.263], [1.047, 5.2, 21.087], [5.176, 10.451, 21.382], [3.586, 5.269, 18.721], [4.909, 4.953, 17.252], [2.551, 10.129, 18.182], [10.238, 6.915, 19.348], [3.761, 8.705, 20.9], [4.792, 2.032, 17.377], [4.959, 0.042, 15.648], [7.801, 10.293, 18.717], [4.848, 3.546, 19.367], [6.291, 8.702, 21.086], [5.18, 3.45, 21.379], [0.952, 3.665, 17.118], [10.022, 3.438, 19.239], [6.293, 1.699, 21.093], [10.29, 5.452, 17.339], [10.434, 6.951, 21.368], [3.744, 8.574, 18.738], [9.066, 6.954, 22.838], [6.623, 10.449, 22.904], [7.768, 8.702, 22.471], [9.019, 5.203, 20.885], [6.28, 6.606, 17.29], [1.368, 3.451, 22.906], [9.064, 10.454, 22.848], [3.765, 1.698, 20.899], [0.885, 6.668, 14.701], [0.908, 10.26, 16.863], [2.384, 7.102, 18.976], [7.77, 1.7, 22.476], [10.43, 10.454, 21.373], [3.813, 3.447, 22.855], [6.25, 0.391, 17.473], [9.076, 1.61, 18.658], [6.293, 5.202, 21.085], [6.624, 3.455, 22.901], [1.371, 6.948, 22.901], [5.025, 6.894, 19.227], [9.063, 3.453, 22.841], [1.07, 8.271, 13.595], [3.765, 5.197, 20.899], [5.605, 1.409, 14.291], [1.047, 1.702, 21.09], [6.625, 6.953, 22.899], [6.573, 8.879, 16.814], [0.928, 6.811, 17.933], [2.244, 5.649, 15.249], [5.182, 8.821, 15.695], [7.922, 7.133, 18.423], [2.432, 2.979, 13.828], [8.81, 1.758, 15.721], [4.286, 7.87, 16.91], [6.261, 4.742, 14.061], [1.167, 9.62, 15.046], [1.734, 3.944, 15.218], [2.849, 7.997, 12.903], [9.158, 6.264, 15.186], [9.543, 2.895, 16.86], [9.147, 1.957, 14.077], [5.912, 3.471, 17.957], [8.065, 9.714, 11.133], [5.015, 6.654, 12.017], [3.658, 5.905, 14.268]]}, "structure_after_r2SCAN": {"cell_angstrom": [10.5, 10.5, 28.0], "elements": "O O Si O Si O Si O O O O Si O Si O O Si O O O O O O Si O O O O Si O O O Si Si Si O O Si O O Si O Si O O Si Si O O Si O Si Si O Si Si O O O O O O O O O O O Si O O Si Si O O Hf Hf O O O Hf Hf O O O O Hf Hf O Hf O Hf Hf O O O O O O O Hf Hf O O O O O O O O O Hf Hf O O O Hf Hf O O Hf O Hf O O O O Hf O Hf Hf O Hf Hf O O O O O Hf O Hf O O O Al Al Al O Al Al O Ag O O O Ag O O Al O O O", "tags": "000011001110110101010000001100001000010110110011101011110100011001001010111221221112122122212111212211112111122112121222212221112221122212121221111111111111111111", "positions_angstrom": [[2.664, 7.051, 7.31], [5.564, 3.476, 7.782], [6.219, 0.589, 6.812], [2.446, 10.055, 8.722], [4.217, 7.184, 13.252], [6.084, 0.142, 12.796], [6.163, 3.412, 6.281], [1.375, 8.033, 5.278], [6.349, 1.115, 10.44], [6.704, 6.695, 9.882], [10.461, 7.814, 11.942], [8.824, 4.387, 7.099], [0.6, 5.439, 10.862], [6.014, 2.859, 10.955], [7.292, 1.156, 7.924], [10.269, 3.125, 11.938], [5.41, 6.345, 5.788], [4.103, 7.184, 9.597], [6.736, 7.254, 5.478], [0.048, 9.825, 9.882], [0.376, 8.959, 7.529], [8.032, 5.595, 7.779], [9.531, 3.603, 8.34], [0.558, 3.048, 8.362], [3.46, 4.846, 8.36], [6.916, 9.828, 6.077], [7.236, 3.237, 9.916], [6.191, 2.974, 12.512], [0.179, 8.973, 5.931], [4.008, 6.889, 5.094], [3.392, 2.081, 8.382], [5.607, 4.732, 5.464], [1.006, 3.918, 11.24], [7.649, 8.38, 6.269], [3.836, 6.4, 8.237], [9.908, 4.815, 5.959], [5.872, 1.86, 5.815], [9.471, 0.012, 10.805], [5.21, 6.528, 7.386], [1.323, 7.682, 9.659], [10.367, 1.851, 12.958], [7.77, 8.082, 7.88], [5.395, 7.377, 10.554], [9.299, 6.924, 9.71], [9.162, 8.438, 5.632], [3.307, 0.58, 7.759], [7.954, 6.808, 8.856], [10.201, 0.412, 12.165], [5.246, 8.137, 14.001], [0.934, 4.253, 5.853], [1.278, 1.745, 13.675], [4.21, 3.451, 8.646], [7.597, 1.748, 9.381], [2.272, 3.882, 12.203], [1.125, 9.119, 8.934], [6.516, 10.149, 11.367], [0.987, 2.714, 5.232], [4.664, 3.338, 10.228], [1.383, 4.032, 7.383], [1.86, 5.415, 5.22], [4.829, 0.07, 7.508], [1.212, 3.107, 9.816], [9.013, 1.309, 9.931], [2.594, 0.757, 6.304], [7.766, 3.491, 6.3], [7.232, 4.811, 17.857], [0.278, 0.039, 5.424], [2.464, 6.873, 5.69], [5.612, 8.983, 10.738], [0.528, 1.597, 7.613], [0.168, 6.962, 10.588], [1.073, 1.298, 6.083], [7.209, 2.219, 18.098], [9.499, 0.503, 16.563], [8.965, 5.344, 18.587], [2.568, 8.77, 22.26], [1.097, 8.773, 20.866], [1.639, 1.788, 17.08], [9.068, 8.781, 20.659], [2.57, 1.768, 22.259], [9.122, 8.828, 18.546], [10.376, 10.558, 18.987], [7.115, 6.204, 15.37], [1.422, 10.522, 22.68], [4.971, 10.5, 18.874], [2.569, 5.266, 22.257], [10.485, 3.52, 21.144], [2.419, 3.654, 18.487], [7.822, 5.272, 22.244], [3.867, 7.019, 22.63], [5.232, 7.021, 21.154], [3.364, 1.755, 18.417], [3.865, 10.52, 22.635], [7.058, 1.658, 15.585], [0.235, 8.468, 17.217], [2.211, 5.73, 16.889], [9.068, 1.771, 20.662], [4.02, 2.534, 14.135], [1.1, 5.269, 20.861], [5.229, 10.52, 21.156], [3.635, 5.34, 18.516], [4.944, 5.018, 17.034], [2.598, 10.205, 17.989], [10.282, 6.983, 19.128], [3.814, 8.774, 20.674], [4.828, 2.103, 17.162], [4.969, 0.084, 15.517], [7.844, 10.366, 18.55], [4.898, 3.608, 19.14], [6.344, 8.772, 20.86], [5.233, 3.52, 21.154], [0.963, 3.728, 16.987], [10.089, 3.518, 19.006], [6.346, 1.769, 20.867], [10.314, 5.539, 17.124], [10.487, 7.021, 21.142], [3.779, 8.646, 18.528], [9.119, 7.024, 22.612], [6.676, 10.519, 22.678], [7.821, 8.772, 22.246], [9.072, 5.273, 20.659], [6.323, 6.67, 17.089], [1.422, 3.521, 22.68], [9.117, 10.524, 22.622], [3.818, 1.768, 20.673], [0.966, 6.762, 14.578], [0.941, 10.354, 16.712], [2.425, 7.191, 18.773], [7.823, 1.77, 22.25], [10.484, 10.524, 21.147], [3.866, 3.516, 22.63], [6.289, 0.45, 17.317], [9.108, 1.678, 18.462], [6.346, 5.272, 20.86], [6.677, 3.524, 22.675], [1.424, 7.018, 22.675], [5.078, 6.962, 19.0], [9.116, 3.522, 22.615], [1.142, 8.351, 13.48], [3.818, 5.267, 20.673], [5.593, 1.476, 14.202], [1.1, 1.772, 20.865], [6.678, 7.023, 22.673], [6.619, 8.924, 16.646], [0.965, 6.89, 17.731], [2.286, 5.701, 15.113], [5.235, 8.878, 15.523], [7.963, 7.189, 18.224], [2.43, 3.032, 13.737], [8.814, 1.818, 15.558], [4.312, 7.927, 16.698], [6.435, 4.775, 13.911], [1.248, 9.703, 14.906], [1.736, 4.018, 15.079], [2.91, 8.054, 12.78], [9.232, 6.376, 15.004], [9.571, 2.957, 16.663], [9.097, 1.974, 13.904], [5.953, 3.537, 17.726], [8.066, 9.738, 11.112], [5.047, 6.63, 11.938], [3.705, 5.955, 14.163]]}, "run_times": ["melt and quench of 2 cells with the learned potential PET-MAD, 64 runs (162 atoms): 2,179 to 6,500 s each on 4 vCPUs (AMD EPYC, Intel Xeon).", "r²SCAN relaxation, 127 runs (162 atoms): 92 to 948 s each on 16 vCPUs (AMD EPYC, Intel Xeon).", "HSE06 single point, 4 runs (162 atoms): 328 to 1,134 s each on 16 vCPUs (AMD EPYC, Intel Xeon)."]}